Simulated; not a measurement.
{"formula": "Na2EuIO6", "space_group": "P2_1/c", "property": "relaxed structure and formation energy", "method": {"name": "r²SCAN", "program": "dft", "known_error": "On oxides and halides in our tests, it missed measured formation enthalpies by 0.07 eV per atom and volumes by 1% on average. Its competing phases and elements may have used any of our builds. Put on one zero, their energies agreed within 0.13 meV per atom in nine of ten, but about one magnetic run in fifty ended in another state."}, "notes": ["A learned potential took the relaxation's first steps, and DFT finished it. No distortion of lower symmetry was looked for, except any that an order of spins or orbitals brings, so the crystal may be unstable against one.", "The values with spin–orbit coupling rest on a further run, with no atom moved and the spins started along c. All the others leave it out.", "The hull is built from a list of measured and predicted phases of these elements, in the same method. Most of those were relaxed by a learned potential and then loosely by DFT, which in a few left the potential's cell as it was.", "A label such as O1 counts that element's sites, in the structure's order.", "Our list of phases has no other structure of this formula, so none was compared.", "r²SCAN puts Eu's filled 4f levels too high, which narrows the gap of a compound of divalent Eu or closes it, and its volume can be 5% too small. It also binds trivalent Eu too weakly, by about 0.6 eV for each Eu atom beyond its usual error, in our test against measurement.", "Beside the open 4f shell of trivalent Ce, Eu or Yb, the gap in r²SCAN usually opens at the 4f levels, and was 4 to 8 times too narrow in our tests on five oxides.", "r²SCAN can choose the wrong magnetic order, or give one to a crystal that really has none."], "caution": "Some of these results are doubtful; see the notes after them.", "values": {"formation_energy_eV_per_atom": -1.646, "energy_above_hull_meV_per_atom": 0, "cohesive_energy_eV_per_atom": 3.91, "band_gap_eV": 0.43, "gap_is_direct": false, "least_direct_gap_eV": 0.53, "density_g_per_cm3": 5.4, "volume_Å3_per_atom": 12.95, "magnetic_order": "ferromagnetic", "kind_of_order_is_decided_in_this_method": true, "net_moment_μB_per_formula_unit": 6.0, "formation_energy_with_spin_orbit_eV_per_atom": -1.642, "band_gap_with_spin_orbit_eV": 0.43, "dimensions_of_bonding": 3, "is_polar": false, "nearest_neighbours_Å": {"I–O": 1.88, "Eu–O": 2.26, "Na–O": 2.38}, "neighbours": {"Na": "8 O at 2.38 to 2.92 Å [2 more O at 3.34 to 3.39 Å]", "Eu": "6 O (2 at 2.26, 2 at 2.31 and 2 at 2.32 Å) [EuO₆ octahedron, angles 86 to 94°]", "I": "6 O at 1.88 Å [IO₆ octahedron]", "O1": "1 I at 1.88 Å, 1 Eu at 2.31 Å and 2 Na at 2.38 and 2.50 Å", "O2": "1 I at 1.88 Å, 1 Eu at 2.26 Å and 3 Na (1 at 2.41, 1 at 2.74 and 1 at 2.82 Å)", "O3": "1 I at 1.88 Å, 1 Eu at 2.32 Å and 3 Na (1 at 2.38, 1 at 2.68 and 1 at 2.92 Å)"}, "shortest_distances_of_other_pairs_Å": {"Na–Eu": 3.3, "Na–Na": 3.94}, "lowest_mixture_of_other_formulas": [{"formula": "Eu2IO6", "space_group": "P2_12_12_1", "share_of_atoms": 0.45, "formation_energy_eV_per_atom": -2.028, "structure_is_by_analogy": true}, {"formula": "Na5IO6", "space_group": "C2/m", "share_of_atoms": 0.45, "formation_energy_eV_per_atom": -1.462, "structure_is_from": "the Materials Project"}, {"formula": "NaIO3", "space_group": "Pnma", "share_of_atoms": 0.062, "formation_energy_eV_per_atom": -0.956, "structure_is_from": "the Materials Project"}, {"formula": "O2", "space_group": "C2/m", "share_of_atoms": 0.037, "formation_energy_eV_per_atom": -0.028, "structure_is_from": "the Materials Project"}], "energy_above_that_mixture_meV_per_atom": -14}, "structure": {"cell": {"a": 5.62, "b": 5.733, "c": 9.795, "beta": 124.88}, "sites": [["Na", "4e", 0.2572, 0.0402, 0.7471], ["Eu", "2a", 0, 0, 0], ["I", "2d", 0.5, 0, 0.5], ["O", "4e", 0.181, 0.0395, 0.278], ["O", "4e", 0.273, 0.6822, 0.0438], ["O", "4e", 0.3865, 0.2312, 0.0592]], "relaxed_in": "r²SCAN", "before_relaxation": {"source": "a guess, made by putting other elements into another crystal's structure, and relaxing or resizing it with learned potentials", "space_group": "P2_1/c", "cell": {"a": 5.608, "b": 5.725, "c": 9.766, "beta": 124.87}, "sites": [["Na", "4e", 0.2587, 0.0423, 0.7485], ["Eu", "2a", 0, 0, 0], ["I", "2d", 0.5, 0, 0.5], ["O", "4e", 0.1794, 0.039, 0.278], ["O", "4e", 0.2747, 0.6795, 0.0462], ["O", "4e", 0.3876, 0.23, 0.0581]]}}, "notes_on_the_results": {"notes": ["Through its 8 O, Na shares faces with 1 Eu and 1 I, edges with 4 Na, 2 Eu and 2 I, and corners with 6 Na, 1 Eu and 1 I. Through its 6 O, Eu shares faces with 2 Na, edges with 4 Na, and corners with 2 Na and 6 I. Through its 6 O, I shares faces with 2 Na, edges with 4 Na, and corners with 2 Na and 6 Eu.", "The formation energy is relative to bcc Na, distorted bcc Eu (antiferromagnetic in r²SCAN), solid I₂ and O₂ molecules.", "The relaxed crystal is itself among the listed phases, one built by analogy with a form of Na₂YIO₆.", "Its Eu has a moment of about 6 μB, which marks it as trivalent, or nearly so. The real trivalent ion has no moment in its ground state, since its orbital moment, which is left out here, cancels its spin. r²SCAN also puts its one empty majority-spin 4f level at or just above the Fermi level, which closes any real gap or makes it far too narrow.", "The band gap is indirect, from the zone-boundary point k = (0.5, 0, 0) to a point near k = (0.47, 0.4, −0.84). Both edges of the gap belong to the majority spin. The least direct gap within one spin lies at the zone-boundary point k = (0.5, 0, 0). Here k is in the reciprocal axes of the conventional cell."]}, "run_times": {"relaxation_and_ground_state": ["The learned potential PET-OMat, first guess at the structure, which DFT may not use (20 atoms): 11 s on 4 vCPUs (Intel Xeon).", "r²SCAN single point (20 atoms, 36 k-points, spin-polarised): 29 s on 4 vCPUs (Intel Xeon).", "r²SCAN single point, 16 runs (spin-polarised): from 6 s (20 atoms, 60 k-points, light settings) to 96 s (40 atoms, 80 k-points) on 16 vCPUs, summing to 6.4 min.", "r²SCAN relaxation (20 atoms, 72 k-points, spin-polarised, 6 steps): 48 s on 16 vCPUs (Intel Xeon).", "r²SCAN single point with band energies, 4 runs (20 atoms, spin-polarised): from 16 s (54 k-points, bands at 16 k-points) to 60 s (160 k-points, bands at 52 k-points) on 16 vCPUs (Intel Xeon), summing to 2.6 min.", "r²SCAN+SOC single point with band energies (20 atoms, 54 k-points, bands at 16 k-points): 47 s on 16 vCPUs (Intel Xeon).", "Together these used 2.9 vCPU-hours."]}}